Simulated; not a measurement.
{"formula": "Y2CoAl3", "space_group": "R-3m", "property": "magnetocrystalline anisotropy and orbital moments", "method": {"name": "r²SCAN with spin–orbit coupling, in the projected form, by second variation, summed by tetrahedra", "program": "dft", "known_error": "On 20 ferromagnetic metals in our tests, given their measured structures and orders, it had the measured easy direction for 16 and the anisotropy constant within a factor of two for 10, but another order can reverse its sign. r²SCAN has no unique form for spins that can tilt. On 60 random magnets with small cells, in the DFT code but with smearing, older PAW data and coarser k-meshes, the spin–orbit part in its multicollinear form, which we trust less, differed from the projected form's by a median of 21%, and had the other sign for 6. In the projected form, second variation came within 10% of self-consistent runs for 56 of the 58 of those that had both."}, "notes": ["The anisotropy is for 0 K, and includes the dipolar energy. We haven't tested the orbital moments against measurements.", "The remaining notes are on the crystal's structure and ground state.", "r²SCAN puts the magnetic metals Cr, Fe and Co too low in energy beside many of their compounds, so one that has been made can seem unstable, most of all where that element is among its competing phases.", "r²SCAN can give a metal moments that are too large, or that the real one lacks, and can choose the wrong order."], "caution": "Some of these results are doubtful; see the notes after them.", "structure": {"cell": {"a": 5.476, "c": 13.165}, "sites": [["Y", "6c", 0, 0, 0.3747], ["Co", "3a", 0, 0, 0], ["Al", "9d", 0.5, 0, 0.5]], "relaxed_in": "r²SCAN", "starting_structure": "a calculated one from the Alexandria database"}, "values": {"anisotropy_constant_MJ_per_m3": 0.012, "anisotropy_energy_meV_per_magnetic_atom": 0.0082, "easy_axis": "[0.50 1 0.66]", "hard_axis": "[0.50 1 −0.20]", "direction_is_clear_of_the_k_point_error": true, "orbital_moments_μB": {"spins along [0.50 1 0.66]": {"Y": -0.004, "Co": 0.077}, "spins along a": {"Y": 0.001, "Co": 0.078}}}, "ground_state": {"method": "r²SCAN", "program": "dft", "energy_above_hull_meV_per_atom": 32, "magnetic_order": "antiferromagnetic"}, "notes_on_the_results": {"notes": ["In the calculated order, spins are opposed in 1/3 of the Co–Co pairs at 5.41 Å and in 2/3 at 5.48 Å. The real crystal's pattern can be another.", "Spin–orbit coupling is added to the collinear state by second variation. In r²SCAN the spin moments within atomic spheres are Y ±0.04, Co ±1.55 μB.", "The easiest direction is [0.50 1 0.66]. Spins along a cost 0.0082 meV per magnetic atom more, and along [0.50 1 −0.20], the hardest, 0.0440. The barrier between the first two is K = 0.0116 MJ/m³, to within about 0.0054 from the k-points and how they are summed. The order has less symmetry than the crystal, and this is for the domain whose spins are reversed by the shortest step along [1 2 −1] and kept by that along [211].", "In meV per magnetic atom, the energy along a less that along [0.50 1 0.66] is made of +0.0023 from spin–orbit coupling in second variation with smearing, +0.0045 from removing the smearing and +0.0015 from the dipolar fields between the atoms (without a sample's shape). Half the change in each element's spin–orbit energy is Y −0.0015, Co +0.0108, Al −0.0073. That splits what two elements cause together equally between them, and would add up to the first part if second order were exact. The shares leave out what removing the smearing adds, so they are at best a rough guide to which element causes the anisotropy.", "Orbital moments are means over a site's atoms, projected on orthogonalised (Löwdin) atomic orbitals, in second variation, and positive where parallel to the atom's spin.", "The elements' parts nearly cancel, so second variation may be far off a self-consistent result.", "The dipolar part is summed over the spin density of the run without spin–orbit coupling. It leaves out each atom's field on itself, taking an atom to be all the points that lie nearest to it. With touching spheres as the atoms, it would be +0.0024 meV per magnetic atom, in place of +0.0015.", "In its projected form, r²SCAN sees the spin density only along the direction that is being tested, so a tilt of the spins away from that direction has no exchange field.", "The finest k-mesh has 1,568 points. The directions' energies are summed on it by tetrahedra, which have no smearing but converge more slowly with the k-mesh. The density, the spin and orbital moments and the elements' shares have a Gaussian smearing of 0.1 eV. The PAW data and the cutoff, of 561 eV, are the defaults of the DFT code.", "The remaining notes are on the crystal's structure and ground state.", "Another structure of this formula, one built by analogy with a form of Er₂CoAl₃, in space group P6_3/mmc, lies 19 meV per atom below the crystal."]}, "run_times": {"this_property": ["r²SCAN single point (12 atoms, 196 k-points, spin-polarised): 63 s on 4 vCPUs (Intel Xeon).", "NumPy and SciPy, dipolar sum over the spin density: 10 s on 4 vCPUs (Intel Xeon).", "r²SCAN single point with force-theorem magnetic anisotropy, continued from the converged state (12 atoms, 196 k-points, 1,568-point k-mesh for the non-self-consistent bands, spin-polarised): 18 min on 4 vCPUs (Intel Xeon).", "Together these used 77 vCPU-minutes."]}}